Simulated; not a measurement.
{"formula": "Ag2AlBS4", "space_group": "I-4", "property": "point defect", "of": {"defect": "Si on B's site"}, "method": {"name": "r²SCAN supercell at one k-point, searched from several starting structures in PBEsol, corrected for its size, and set against HSE06's band edges", "program": "VASP 6.6.1, with our DFT code for the band edges and the permittivity, and pydefect 0.10.1 for the correction"}, "notes": ["Charges from +1 to −3 were calculated, in a supercell of 48 atoms whose images lie 10.0 Å apart. There, at one mean-value k-point, away from Γ, VASP relaxed 20 defect structures with PBEsol, and then, with r²SCAN, the best at each charge that the defect held. A relaxation stops, often at its first step in the second functional, once it is predicted to gain under 4 meV more in the first or 8 meV in the second, and that gain is counted. One that runs out of steps may have up to 50 meV left. The size correction (after Kumagai and Oba) uses a static permittivity of 8.0 to 8.7 by axis.", "Only the nearest neighbours are listed, so longer bonds may be left out.", "The remaining notes are on the crystal's structure and ground state.", "r²SCAN puts Cu's and Ag's filled d levels too high, so such a compound's gap is typically 0.6 to 1.1 eV too narrow, and can close."], "caution": "Some of these results are doubtful; see the notes after them.", "structure": {"cell": {"a": 5.59, "c": 9.546}, "sites": [["Ag", "2a", 0, 0, 0], ["Ag", "2c", 0, 0.5, 0.25], ["Al", "2b", 0, 0, 0.5], ["B", "2d", 0, 0.5, 0.75], ["S", "8g", 0.1821, 0.2784, 0.6353]], "relaxed_in": "r²SCAN", "starting_structure": "a calculated one from the Alexandria database"}, "values": {"stable_charges": null, "transition_levels": null, "formation_energy_with_fermi_level_at_valence_band_top_eV": null, "formation_energy_with_fermi_level_in_mid_gap_eV": null}, "ground_state": {"method": "r²SCAN", "program": "our DFT code", "energy_above_hull_meV_per_atom": 28, "magnetic_order": "none"}, "notes_on_the_results": {"notes": ["The band edges are HSE06's, by our DFT code, 3.2 eV apart. Aligned by the mean electrostatic potential, HSE06's valence-band top lies 0.53 eV below r²SCAN's, and its conduction-band bottom 0.16 eV above r²SCAN's, whose gap is 2.54 eV with the supercell's settings. Unless it is said below, a deep level stays put while those edges move, so its depth changes by that edge's shift.", "The defect's levels aren't settled, since at a charge of −3 the whole cell rearranged. Started from the same rearrangement, the perfect supercell gains nothing that matters in PBEsol, so the rearrangement is the defect's own, and reaches too far for this cell.", "The study goes on without counting those runs of the defect, so none of the numbers below is settled. As the Fermi level rises through the gap, the defect's charge goes from +1 to −1. (+1/−1) lies 2.56 eV above the valence-band top and 0.67 eV below the conduction-band bottom. It takes more than one electron at once (negative U), and there the charge 0 lies 0.18 eV higher with its electron self-trapped (and its self-interaction taken out). A missing state could only deepen the donor level.", "At a charge of +1, it has 4 S at 2.11 Å, where B had 4 S at 1.94 Å. At a charge of −1, it has 3 S at 2.15 to 2.26 Å and 1 Ag at 2.52 Å, where B had 4 S at 1.94 Å (of which 1 S is now 3.54 Å away), and lies 1.4 Å off the site, and one S atom has moved 0.9 Å off its site.", "Formation energy, not settled: 1.01 eV with the Fermi level in mid-gap (−0.60 eV at the valence-band top and 1.28 eV at the conduction-band bottom), under the conditions of growth that favour the defect most, with chemical potentials, counted from the elements at 0 K, of −1.59 eV for Si and −0.54 eV for B, in equilibrium with elemental Ag, solid AgBS₂ (structure by analogy), solid B₂S₃ from our own calculations and solid Ag₈SiS₆ from the Materials Project. Where the energy is below zero, the defect would form until it had moved the Fermi level. These energies put the crystal 28 meV per atom above its competing phases of other formulas, which is within the functional's error, so it is taken as level with them, which narrows the chemical potentials' range or fixes them.", "At a charge of 0 the defect can capture a hole from the valence-band top, which frees 2.74 eV. Its luminescence isn't settled, since its levels aren't, so these numbers are only for information. The atoms then move, by 5.9 amu^½ Å in mass-weighted distance, and give 0.93 eV to phonons, so the emission peaks at 1.81 eV. Of that relaxation, 0.10 eV is the correction for the cell's size, mostly for the ions' polarisation beyond it. The motion and its forces are only those within the cell. By the forces that set off that motion, the phonons' mean energy is 33 meV, and so the Huang–Rhys factor is 29. That makes the band 0.41 eV wide at half its height in the cold, and 0.55 eV at 300 K. The two states' parabolas cross 0.87 eV up, which is the classical barrier to capture without light. Any error in HSE06's gap passes into these energies. This capture is at the level (+1/0), 2.74 eV above the valence-band top and 0.49 eV below the conduction-band bottom. That isn't among the levels above, since the state at a charge of 0 misses being stable by 0.18 eV where it comes nearest. In that state the electron traps itself. 30% of its orbital is on one Si, with 33% in all on two S and 13% in all on two Ag, up to 4.3 Å away. The Si's 4 bonds to S, of 2.11 Å, lengthen by between 0.08 and 0.15 Å. The Si moves 0.25 Å relative to those neighbours.", "At a charge of −3 at least one starting structure didn't settle, or rearranged the whole cell, and is left out.", "These further numbers aren't settled. Another state at a charge of −3 isn't counted, since the whole cell rearranged. If it is counted, then by r²SCAN's own states, at +1, 0, −1, −2 and −3, without the trapped one, the uncounted state at a charge of −3 misses being stable by 0.49 eV."], "on_the_method": {"known_error": "Twenty donors' levels were 0.15 eV from measured ones on average, but the seven deeper than 0.1 eV were 0.4 off and the worst 1.4; formation energies were 0.5 eV off for Schottky and Frenkel pairs, nearly all in halides, and a like calculation of neutral oxygen vacancies was 0.8 eV off."}}, "run_times": {"this_property": ["Our DFT code, r²SCAN single point (8 atoms, 4×4×4 k-mesh): 12 s on 4 vCPUs (AMD EPYC 7R43).", "Our DFT code, HSE06 single point with band energies (8 atoms, 4×4×4 k-mesh, bands at 1 k-point): 19 s on 16 vCPUs (Intel Xeon).", "Our DFT code, r²SCAN single point with band energies (8 atoms, 128 k-points, bands at 4 k-points): 8 s on 4 vCPUs (Intel Xeon Platinum 8488C).", "Our DFT code, r²SCAN DFPT Γ-point phonons, permittivity and Born charges with their ground state (8 atoms, 5×5×5 k-mesh, further k-points of its own for the field's response): 19 s on 16 vCPUs (AMD EPYC).", "pydefect, finite-size charge corrections, 29 runs: 1 to 3 s each on 4 vCPUs, summing to 60 s.", "Its runs, timed or not, include those on the perfect crystal, and any on an element, but not those behind its hull of competing phases."]}}